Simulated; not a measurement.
{"formula": "InVO4", "space_group": "C2/m", "property": "electric field gradients and quadrupole couplings", "method": {"name": "r²SCAN", "program": "dft", "known_error": "In our tests on 74 crystals, 83 quadrupole couplings of various elements lay typically 10% from the measured ones, and within 25% four times in five, though small ones can be far off."}, "notes": ["The gradients are for atoms at rest. Vzz is the tensor's principal value of largest size. A coupling is the size of eQVzz/h, for the isotope's tabulated quadrupole moment Q (Stone, IAEA, INDC(NDS)-0833, 2021). A site's number counts its element's sites in the structure's order.", "Spin–orbit coupling is left out, which can move the gradients at and beside In. In our tests it moved some heavy elements' by next to nothing, and Bi's in Bi₂Se₃ by over half.", "The remaining notes are on the crystal's structure and ground state.", "A real form can lie above another if it is made at high pressure or temperature. DFT can also misrank two forms, as r²SCAN puts rutile above anatase, and hcp Co above bcc.", "In our tests on thirteen oxides of pentavalent V, the gap in r²SCAN was from 13% narrower than the measured one to 30% wider, and more often wider."], "caution": "Some of these results are doubtful; see the notes after them.", "values": {"sites": {"In1": {"Vzz_1e21_V_per_m2": 5.86, "asymmetry": 0.15, "Vzz_axis": "at 52° to its shortest bond (to O)", "isotope": "115In", "quadrupole_coupling_size_MHz": 109, "highest_NQR_line_MHz": 18.2}, "In2": {"Vzz_1e21_V_per_m2": -3.51, "asymmetry": 0.31, "Vzz_axis": "at 82° to its shortest bond (to O)", "isotope": "115In", "quadrupole_coupling_size_MHz": 65.6, "highest_NQR_line_MHz": 10.8}, "V1": {"Vzz_1e21_V_per_m2": 3.57, "asymmetry": 0.87, "isotope": "51V", "quadrupole_coupling_size_MHz": 4.49, "highest_NQR_line_MHz": 0.883}, "V2": {"Vzz_1e21_V_per_m2": 5.02, "asymmetry": 0.46, "isotope": "51V", "quadrupole_coupling_size_MHz": 6.32, "highest_NQR_line_MHz": 1.32}, "O1": {"Vzz_1e21_V_per_m2": 0.97, "asymmetry": 0.41, "isotope": "17O", "quadrupole_coupling_size_MHz": 0.601, "highest_NQR_line_MHz": 0.175}, "O2": {"Vzz_1e21_V_per_m2": -4.53, "asymmetry": 0.95, "isotope": "17O", "quadrupole_coupling_size_MHz": 2.81, "highest_NQR_line_MHz": 0.749}, "O3": {"Vzz_1e21_V_per_m2": -5.9, "asymmetry": 0.3, "isotope": "17O", "quadrupole_coupling_size_MHz": 3.65, "highest_NQR_line_MHz": 1.08}, "O4": {"Vzz_1e21_V_per_m2": 4.65, "asymmetry": 0.6, "isotope": "17O", "quadrupole_coupling_size_MHz": 2.88, "highest_NQR_line_MHz": 0.813}, "O5": {"Vzz_1e21_V_per_m2": 4.8, "asymmetry": 0.88, "isotope": "17O", "quadrupole_coupling_size_MHz": 2.97, "highest_NQR_line_MHz": 0.801}}}, "structure": {"cell": {"a": 10.306, "b": 9.429, "c": 7.058, "beta": 104.82}, "sites": [["In", "4g", 0, 0.1875, 0], ["In", "4i", 0.2112, 0, 0.3684], ["V", "4h", 0, 0.252, 0.5], ["V", "4i", 0.2732, 0, 0.905], ["O", "4i", 0.1412, 0, 0.0388], ["O", "4i", 0.2066, 0, 0.6622], ["O", "8j", 0.0479, 0.1553, 0.313], ["O", "8j", 0.1324, 0.3498, 0.6078], ["O", "8j", 0.1402, 0.3512, 0.027]], "relaxed_in": "r²SCAN", "starting_structure": "a calculated one from the Materials Project"}, "ground_state": {"method": "r²SCAN", "program": "dft", "energy_above_hull_meV_per_atom": 24, "magnetic_order": "none"}, "notes_on_the_results": {"notes": ["By Löwdin's projections, In1's p orbital along the axis of Vzz holds 0.37 electrons, and the two across it 0.39 each on average; In2's p orbital along the axis of Vzz holds 0.39 electrons, and the two across it 0.37 each on average. These counts move charge from anions to cations, so they compare only between sites with like neighbours, and to about 0.03 electron. So small an imbalance says little about the gradient.", "Where the asymmetry is near 1, Vzz's sign and axis say little.", "The remaining notes are on the crystal's structure and ground state.", "The crystal lies 24 meV per atom above another structure of this formula, a measured one (COD 2106117) in space group Cmcm."]}, "run_times": {"this_property": ["r²SCAN single point with electric field gradients (24 atoms, 120 k-points): 14 s on 16 vCPUs (AMD EPYC).", "r²SCAN single point (24 atoms, 120 k-points): 19 s on 16 vCPUs (AMD EPYC).", "Together these used 8.8 vCPU-minutes."]}}